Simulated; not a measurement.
{"formula": "FeSe", "space_group": "C2/m", "property": "sound speeds, the Debye temperature, and rough estimates of the thermal conductivity", "method": {"name": "Christoffel's equation for sound, starting from the crystal as relaxed in revPBE", "program": "dft", "in_general": "The elastic constants, from strained cells in the ground state's own method, give the speeds and the Debye temperature. Cahill's model gives the conductivity of a glass, and Slack's formula a rough one for the crystal, with no scattering calculated and the anharmonicity guessed from Poisson's ratio. In our test on 51 measured crystals, with r²SCAN's elastic constants, Slack's was typically off by a factor of 2.6, either way. The ground state's own program gives the stresses. Our own scripts fit the elastic constants to them, and apply the published formulas.", "caveats": ["The ground state's runs didn't search the filling of the open d or f shell, so a state of lower energy, perhaps with a gap, may have been missed."]}, "caution": "Some of these results are doubtful; see the notes after them.", "values": {"longitudinal_sound_speed_of_a_polycrystal_in_km/s": null, "shear_sound_speed_of_a_polycrystal_in_km/s": null, "Debye_mean_of_the_sound_speeds_in_km/s": null, "highest_sound_speed_in_any_direction_in_km/s": null, "lowest_sound_speed_in_any_direction_in_km/s": null, "acoustic_impedance_of_a_polycrystal_in_MRayl": null, "Debye_temperature_from_the_elastic_constants_in_K": null, "least_lattice_thermal_conductivity_at_300_K_by_Cahill's_model_in_W/(m_K)": null, "lattice_thermal_conductivity_at_300_K_by_Slack's_formula_in_W/(m_K)": null}, "structure": {"cell": {"a": 17.017, "b": 5.389, "c": 5.304, "beta": 90.67}, "sites": [["Fe", "8j", 0.25, 0.25, 0.2475], ["Se", "4i", 0.1632, 0, 0.4967], ["Se", "4i", 0.3367, 0, 0.0032]], "relaxed_in": "revPBE", "starting_structure": "a measured one from the Crystallography Open Database"}, "notes_on_the_results": {"notes": ["Sound, from the elastic constants by the DFT code's revPBE: there are no speeds to give.", "Elastic constants in GPa (atoms relaxed under strains of about 1%, x along a and y in the plane of a and b): C₁₁ = 0.4, C₁₂ = 0.1, C₁₃ = 0.1, C₂₂ = 58.0, C₂₃ = −0.8, C₃₃ = 63.1, C₄₄ = 21.6, C₅₅ = −0.1, C₆₆ = 0.0, C₁₅ = 0.0, C₂₅ = 0.0, C₃₅ = −0.8, C₄₆ = −0.2.", "No moduli are given, since the strain ε₆ costs too little to tell whether the crystal is mechanically stable."], "on_the_method": {"caveats": ["Its layers, chains or molecules are all but unbound in this functional, so its volume probably depends on where the relaxation stopped."]}}, "run_times": {"this_calculation": ["revPBE relaxation in a fixed cell for the elastic constants, 9 runs (16 atoms, 405 k-points, spin-polarised): from 69 s (2 steps) to 7.9 min (5 steps) on 16 vCPUs (AMD EPYC), summing to 39 min."]}}